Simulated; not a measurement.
{"formula": "La3MgIn", "space_group": "Cmcm", "property": "magnetic ground state among collinear orders", "method": {"name": "r²SCAN", "program": "dft", "known_error": "On metals with no moment on V to Ni or in an f shell in our tests, it told rightly whether a magnet has a net moment or is an antiferromagnet in 4 of 7, gave moments to 7 of 18 that have no magnetic order, and made weak magnets' moments several times too large. Its competing phases and elements may have used any of our builds. Put on one zero, their energies agreed within 0.13 meV per atom in nine of ten, but about one magnetic run in fifty ended in another state."}, "notes": ["The moments are spins alone, and a site's is that within a sphere whose radius is about 0.4 of its atom's shortest bond.", "A label such as La1 counts that element's sites, in the structure's order.", "r²SCAN can give a metal moments that are too large, or that the real one lacks, and can choose the wrong order."], "caution": "Some of these results are doubtful; see the notes after them.", "structure": {"cell": {"a": 5.657, "b": 20.499, "c": 5.651}, "sites": [["La", "4c", 0, 0.0613, 0.25], ["La", "4c", 0, 0.2497, 0.25], ["La", "4c", 0, 0.4386, 0.25], ["Mg", "4c", 0, 0.6544, 0.25], ["In", "4c", 0, 0.8441, 0.25]], "relaxed_in": "r²SCAN", "starting_structure": "a calculated one from the Alexandria database"}, "values": {"magnetic_order": "antiferromagnetic", "kind_of_order_is_decided_in_this_method": false, "net_moment_μB_per_formula_unit": 0.0, "site_moments_μB": {"La1": [0.17, -0.17], "La2": [0.08, -0.08], "La3": [0.17, -0.17]}, "list_of_orders": [{"order": "the ground state's order (spins opposed in half of the La1–La1 pairs at 3.78 Å, all at 5.64 Å, all of the La3–La3 pairs at 5.64 Å and none of the La1–La3 pairs at 7.79 Å)", "energy_meV_per_magnetic_atom": -3.0}, {"order": "spins opposed in half of the La3–La3 pairs at 5.64 Å (0.3 μB on only half of the La)", "energy_meV_per_magnetic_atom": 0.0}, {"order": "parallel spins (0.3 μB on La)", "energy_meV_per_magnetic_atom": 0}]}, "ground_state": {"method": "r²SCAN", "program": "dft", "energy_above_hull_meV_per_atom": 28}, "notes_on_the_results": {"notes": ["By their coarse meshes of k-points, the list's energies can be several meV off.", "The magnetic order is undecided, since the lowest states are too close to rank with confidence. One of them has a net moment of 1.5 μB per formula unit, and the values are for another. Spins are opposed in half of the La1–La1 pairs at 3.78 Å and in half of the La1–La3 pairs at 3.78 Å. The spins form (111) layers 1.5 to 2.4 Å apart, two up and two down.", "This is the lowest state found from 21 collinear starts. The list's distances and energies, per magnetic atom, are from rougher runs with fewer k-points, on the structure relaxed from parallel spins. With the two compared states relaxed and with the full k-points, this state lies 2.6 meV per magnetic atom below parallel spins. The list leaves out further states, from +0.7 up. The atoms that count as magnetic here are 2/3 of the La.", "In its magnetic order, a distortion strains the crystal by up to 0.2%, which is averaged out in the structure that is given."]}}